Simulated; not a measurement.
{"formula": "Ho2Al3Si2", "space_group": "C2/m", "property": "Bader charges", "method": {"name": "r²SCAN, with Bader's analysis of the density", "program": "our DFT code", "known_error": "In our tests on ten compounds of lanthanides with 4f in the core, our DFT code's charge on the lanthanide was 0.03 to 0.08 e higher than VASP's, and no other element's differed by more."}, "notes": ["Sites are numbered by element in the order of the structure's list, and are given only where an element's atoms differ by 0.05 e or more.", "A Bader charge is not an oxidation state: in a salt it's usually smaller, and in an alloy it also counts how the atoms share the space.", "Our own script averages the atoms' charges, and gives any maximum of the density on a bond between two like atoms of a non-metal or metalloid to those atoms.", "Electrons between the atoms, as in an electride, count as an atom's unless the density has a maximum there.", "The remaining notes are on the crystal's structure and ground state.", "Ho is calculated as trivalent, with its 4f electrons held in the core, so their moment and levels are left out. Its PAW file is pslibrary's, regenerated with an added f projector that was set by agreement with VASP."], "values": {"mean_charges_e": {"Ho": 1.36, "Al": 0.32, "Si": -1.85}, "charges_of_unlike_sites_e": {"Al1": 0.23, "Al2": 0.37}, "mean_basin_volumes_Å3": {"Ho": 16.5, "Al": 16.0, "Si": 24.9}}, "structure": {"cell": {"a": 10.084, "b": 4.02, "c": 6.566, "beta": 100.8}, "sites": [["Ho", "4i", 0.3802, 0, 0.6774], ["Al", "2a", 0, 0, 0], ["Al", "4i", 0.3062, 0, 0.1319], ["Si", "4i", 0.0928, 0, 0.6405]], "relaxed_in": "r²SCAN", "starting_structure": "a measured one from the Crystallography Open Database"}, "ground_state": {"method": "r²SCAN", "program": "our DFT code", "energy_above_hull_meV_per_atom": 0, "magnetic_order_without_4f_moments": "none"}, "run_times": {"this_property": ["Our DFT code, r²SCAN single point with Bader charges (7 atoms, 750 k-points): 9 s on 16 vCPUs (AMD EPYC)."]}}